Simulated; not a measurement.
{"formula": "Ag3AsSe4", "space_group": "Pmn2_1", "property": "spin–orbit splittings at the band edges", "method": {"name": "r²SCAN with spin–orbit coupling", "program": "dft", "known_error": "In our tests on 11 semiconductors with no atom heavier than tellurium, r²SCAN's split-off energies were typically 5% under the measured ones (in Carrier and Wei, arXiv:cond-mat/0403409), while its gaps are usually too narrow, and its spin splittings have had only one test against measurement (Sakano et al., arXiv:1205.3005)."}, "notes": ["The bands, and so the gap, were made self-consistent with spin–orbit coupling, with no atom moved.", "Coordinates of k are in the reciprocal axes of the conventional cell.", "The remaining notes are on the crystal's structure and ground state.", "r²SCAN+rVV10 puts Cu's and Ag's filled d levels too high, so such a compound's gap is typically 0.6 to 1.1 eV too narrow, and can close."], "caution": "Some of these results are doubtful; see the notes after them.", "structure": {"cell": {"a": 7.97, "b": 7.41, "c": 6.663}, "sites": [["Ag", "2a", 0, 0.1628, 0], ["Ag", "4b", 0.2002, 0.2793, 0.3707], ["As", "2a", 0, 0.7996, 0.3997], ["Se", "2a", 0, 0.0755, 0.576], ["Se", "2a", 0, 0.8135, 0.0469], ["Se", "4b", 0.2354, 0.6293, 0.4984]], "relaxed_in": "r²SCAN+rVV10", "starting_structure": "a calculated one from the Alexandria database"}, "values": {"r²SCAN_gap_without_the_coupling_eV": 0.35, "r²SCAN_gap_with_the_coupling_eV": 0.35, "valence_top_at": "near k = (0, 0.04, 0.38)", "conduction_bottom_at": "Γ", "valence_spin_splitting_meV": 4, "conduction_spin_splitting_meV": 0, "conduction_spin_splitting_coefficient_α_eV_Å": 0.08}, "ground_state": {"method": "r²SCAN+rVV10", "program": "dft", "energy_above_hull_meV_per_atom": 39, "magnetic_order": "none"}, "notes_on_the_results": {"notes": ["r²SCAN's gap with the coupling, 0.35 eV, is well under HSE06's with spin–orbit coupling, 0.92, which can make the spin splittings many times too large.", "Without the coupling, neither edge is a threefold level that lies clear of the other bands, so no split-off energy is given.", "Spins at the valence edge: the band's two branches lie 4.3 meV apart. The edge lies 0.123 Å⁻¹ from the zone-boundary point k = (0, 0, 0.5), where time reversal makes them meet, and 24 meV higher than the band there. That is more than the splitting, so the edge has been moved by something else, and no linear coefficient describes it.", "Spins at the conduction edge: the band's two branches lie within 1 meV of each other. Near Γ they part by 2αk, with a linear coefficient α of 0.08 eV Å along [1 0 0], under 0.05 along [0 1 0], and next to nothing at right angles to both. The spins turn the opposite way to k as k goes round the point, in Dresselhaus's pattern. Their component along any one axis makes up at most 82% of their squared length, with each direction of k weighted by its splitting squared. Rashba's pattern makes up 12% of the spins' squared length, with the same weights.", "The remaining notes are on the crystal's structure and ground state.", "The crystal's relaxation moved far from the starting structure.", "An estimate puts this formula's other structure higher. It rests on a stored DFT result in the DFT code's r²SCAN, shifted by a fit to the scale of the DFT code's r²SCAN+rVV10. Only the shift depends on a structure that a learned potential relaxed."]}, "run_times": {"this_property": ["r²SCAN single point, 2 runs (16 atoms): 27 s (36 k-points) and 66 s (120 k-points) on 4 vCPUs (AMD EPYC).", "r²SCAN single point with band energies (16 atoms, 72 k-points, bands at 94 k-points): 66 s on 16 vCPUs (Intel Xeon).", "r²SCAN single point with band energies (16 atoms, 72 k-points, bands at 11 k-points): 44 s on 4 vCPUs (AMD EPYC).", "r²SCAN+SOC single point with band energies (16 atoms, 48 k-points, with a search for the band edges over many further k-points): 2.6 min on 16 vCPUs (AMD EPYC).", "Together these used 68 vCPU-minutes."]}}